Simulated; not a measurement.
{"material": "amorphous Y₁O₀.₉₁N₀.₃₉ on 4H-SiC", "family": "amorphous insulators on GaN and silicon carbide", "design": {"channel": "4H-SiC", "host": "Y", "guest": null, "share": 0.5, "nitrogen": 0.3}, "what": "one cell of amorphous Y₁O₀.₉₁N₀.₃₉", "formula": "Y43N17O39", "method": "Quenched from the melt with the learned potential PET-MAD, which also gave the vibrations, and relaxed with its cell in r²SCAN (our DFT code). The gap with vibrations is from one snapshot, so its difference from the gap at rest is noisy. A gap is at Γ. It passes over one filled level for every 20 anions, and up to as many empty ones that are spread over fewer than ten atoms. The optical permittivity is from r²SCAN in VASP.", "check_against_measurements": {"summary": "Barriers for holes were compared with 18 photoemission values from three groups, mostly of simple oxides on GaN. A change of insulator within one group's values was 0.63 eV off, against 1.03 eV for predicting no change, but among the metal oxides alone it was hardly better than predicting no change. Barriers for electrons failed the same check (1.6 eV off, no better than no change), and oxynitrides, the interface's own dipole and the other properties are unchecked.", "properties": {"barrier for holes": {"bar": "missed, with an error in a change of 0.63 eV, where 0.5 was allowed and predicting no change gives 1.03", "least_change_taken_as_resolved": "0.65 eV"}}, "failed": {"barrier for electrons": "an error in a change of 1.63 eV, against a bar of 0.50 and 1.60 for predicting no change"}}, "known_limit": "Against 12 measured cases on GaN and SiC, ten of this method's conduction edges were within about 0.8 eV, as often high as low. MgO's was about 3 eV too low, and that of an oxide of Al and Ti 1.5 eV too high. So a change in the barrier for electrons between insulators was no better than predicting none.", "caveats": ["By our own rule, a cell is partly crystallised if its cations' strongest Bragg peak is over half a perfect crystal's. Glassy ones have 0.15 to 0.4 of it, and some lie between.", "The hybrid's gaps of these glasses can miss those of real films by about 2 eV either way. Silica's is 9.9 eV against a measured 8.9 (Afanas'ev and Stesmans, 2000), and MgO's barriers on GaN are 2.3 eV for holes and 0.1 for electrons, against a measured 1.2 and 2.8 (Supardan and colleagues, 2019)."], "quench_ps": 13.8, "partly_crystallised": false, "density_g_cm3": 4.7, "optical_permittivity_zz": 4.433, "gap_ev": {"r2scan": 2.322, "hse06": 3.021, "dielectric_dependent_pbe0": 3.569, "dielectric_dependent_pbe0_with_vibrations": 3.406}, "cations": {"Y": {"anions_around": 5.442, "median_bond_angstrom": 2.291}}, "largest_force_left_ev_angstrom": 0.032, "structure_from_learned_potential": {"lattice_angstrom": [[11.776, 0.0, 0.0], [0.0, 11.776, 0.0], [0.0, 0.0, 11.776]], "sites_fractional": [["Y", 0.6765, 0.0991, 0.0691], ["O", 0.0566, 0.5723, 0.3887], ["N", 0.819, 0.2405, 0.6329], ["Y", 0.2908, 0.4009, 0.9026], ["Y", 0.0622, 0.8832, 0.032], ["Y", 0.7405, 0.8844, 0.553], ["Y", 0.5888, 0.9653, 0.3102], ["Y", 0.5366, 0.6173, 0.9088], ["O", 0.8045, 0.9768, 0.7241], ["N", 0.1785, 0.7922, 0.8667], ["N", 0.0978, 0.6719, 0.6312], ["Y", 0.2572, 0.6845, 0.0021], ["N", 0.0871, 0.9698, 0.6748], ["Y", 0.7416, 0.6499, 0.7049], ["N", 0.3703, 0.5892, 0.5593], ["Y", 0.8966, 0.9695, 0.3063], ["Y", 0.3113, 0.9476, 0.249], ["N", 0.5581, 0.5952, 0.3303], ["Y", 0.511, 0.3794, 0.09], ["Y", 0.2241, 0.2489, 0.6137], ["O", 0.4402, 0.736, 0.0217], ["O", 0.6, 0.5345, 0.751], ["Y", 0.7686, 0.3733, 0.9764], ["O", 0.095, 0.3661, 0.2934], ["Y", 0.1365, 0.7001, 0.2672], ["Y", 0.9395, 0.0809, 0.621], ["Y", 0.7177, 0.5245, 0.4294], ["O", 0.1078, 0.5739, 0.1332], ["Y", 0.4672, 0.1692, 0.8175], ["Y", 0.1989, 0.5096, 0.4916], ["Y", 0.2337, 0.4385, 0.1894], ["O", 0.5333, 0.1143, 0.4169], ["Y", 0.6573, 0.2206, 0.5135], ["O", 0.9695, 0.1321, 0.2232], ["Y", 0.2746, 0.6937, 0.7039], ["Y", 0.9539, 0.6815, 0.4914], ["O", 0.6764, 0.8754, 0.0826], ["Y", 0.7497, 0.8876, 0.8995], ["O", 0.6276, 0.5064, 0.0209], ["N", 0.6094, 0.0348, 0.9035], ["Y", 0.0034, 0.1983, 0.04], ["N", 0.2426, 0.1306, 0.2256], ["O", 0.9028, 0.3598, 0.1113], ["N", 0.2935, 0.5793, 0.3056], ["O", 0.3541, 0.3258, 0.7474], ["Y", 0.01, 0.816, 0.7519], ["Y", 0.456, 0.4598, 0.6654], ["O", 0.4126, 0.3508, 0.2401], ["O", 0.4433, 0.8237, 0.3174], ["N", 0.5923, 0.3969, 0.5322], ["Y", 0.9423, 0.3469, 0.5223], ["Y", 0.4975, 0.7218, 0.475], ["Y", 0.433, 0.67, 0.2116], ["O", 0.6554, 0.7461, 0.8417], ["O", 0.8422, 0.6201, 0.3117], ["Y", 0.4421, 0.4571, 0.3954], ["Y", 0.1088, 0.1942, 0.3343], ["O", 0.5737, 0.1334, 0.6581], ["O", 0.9245, 0.8318, 0.916], ["O", 0.0519, 0.8319, 0.4007], ["O", 0.8506, 0.0139, 0.4802], ["N", 0.1048, 0.4011, 0.6334], ["O", 0.171, 0.3058, 0.0121], ["O", 0.9344, 0.8403, 0.1737], ["O", 0.7486, 0.8527, 0.3454], ["O", 0.3649, 0.0344, 0.9192], ["Y", 0.4403, 0.0206, 0.5682], ["O", 0.2956, 0.0199, 0.4372], ["Y", 0.0027, 0.5204, 0.7241], ["Y", 0.3842, 0.1929, 0.3343], ["O", 0.5639, 0.8996, 0.507], ["Y", 0.4881, 0.9225, 0.0088], ["N", 0.2195, 0.8152, 0.1388], ["Y", 0.7305, 0.3974, 0.7025], ["O", 0.1203, 0.054, 0.9793], ["N", 0.8289, 0.3686, 0.3687], ["O", 0.357, 0.5725, 0.8281], ["Y", 0.2363, 0.9716, 0.7992], ["O", 0.6454, 0.2995, 0.8409], ["O", 0.3289, 0.1026, 0.6958], ["Y", 0.1743, 0.9043, 0.5251], ["O", 0.6688, 0.6917, 0.5439], ["O", 0.8668, 0.7715, 0.6359], ["O", 0.4101, 0.2748, 0.9729], ["N", 0.8309, 0.1682, 0.968], ["Y", 0.7333, 0.1375, 0.7952], ["N", 0.3028, 0.3219, 0.4615], ["N", 0.469, 0.0268, 0.1663], ["Y", 0.8094, 0.2469, 0.2352], ["O", 0.3243, 0.8642, 0.6399], ["N", 0.8596, 0.5194, 0.5929], ["Y", 0.7739, 0.7515, 0.198], ["O", 0.6621, 0.2802, 0.1206], ["O", 0.357, 0.5053, 0.0521], ["Y", 0.2822, 0.1465, 0.0458], ["O", 0.7384, 0.0718, 0.2518], ["O", 0.8436, 0.4793, 0.8337], ["Y", 0.9554, 0.4812, 0.2492], ["O", 0.0596, 0.1836, 0.5149]]}, "structure_after_r2scan": {"lattice_angstrom": [[11.643, -0.296, 0.376], [-0.296, 11.973, 0.268], [0.376, 0.268, 11.9]], "sites_fractional": [["Y", 0.6531, 0.1113, 0.0648], ["O", 0.0772, 0.5617, 0.394], ["N", 0.8193, 0.2416, 0.6321], ["Y", 0.2793, 0.4004, 0.9024], ["Y", 0.0565, 0.8713, 0.0321], ["Y", 0.7497, 0.8818, 0.5449], ["Y", 0.5738, 0.9762, 0.3197], ["Y", 0.525, 0.6057, 0.9075], ["O", 0.7929, 0.9846, 0.689], ["N", 0.171, 0.7946, 0.8724], ["N", 0.1006, 0.674, 0.6412], ["Y", 0.2526, 0.6825, 0.0021], ["N", 0.0817, 0.9727, 0.6755], ["Y", 0.7442, 0.6442, 0.7039], ["N", 0.3765, 0.6085, 0.5637], ["Y", 0.8721, 0.9803, 0.2769], ["Y", 0.3037, 0.95, 0.2565], ["N", 0.594, 0.6164, 0.3267], ["Y", 0.502, 0.3669, 0.0746], ["Y", 0.2199, 0.2573, 0.6151], ["O", 0.4345, 0.733, 0.0092], ["O", 0.5922, 0.523, 0.752], ["Y", 0.7701, 0.3746, 0.9779], ["O", 0.0955, 0.3618, 0.2841], ["Y", 0.1766, 0.6937, 0.2746], ["Y", 0.9425, 0.079, 0.6062], ["Y", 0.7324, 0.5231, 0.444], ["O", 0.1284, 0.5762, 0.1405], ["Y", 0.4517, 0.1903, 0.8067], ["Y", 0.2169, 0.5154, 0.5007], ["Y", 0.2522, 0.4432, 0.1988], ["O", 0.5381, 0.1321, 0.4179], ["Y", 0.6651, 0.2342, 0.5133], ["O", 0.9529, 0.1456, 0.2062], ["Y", 0.2741, 0.7019, 0.7105], ["Y", 0.9771, 0.6795, 0.4927], ["O", 0.6441, 0.7813, 0.1098], ["Y", 0.7315, 0.8456, 0.9486], ["O", 0.6215, 0.4954, 0.0071], ["N", 0.6232, 0.995, 0.9267], ["Y", 0.9905, 0.1891, 0.0225], ["N", 0.2377, 0.1315, 0.2376], ["O", 0.8933, 0.3797, 0.1134], ["N", 0.3278, 0.5794, 0.2964], ["O", 0.3497, 0.3339, 0.7477], ["Y", 0.0023, 0.8141, 0.7543], ["Y", 0.4554, 0.4667, 0.6511], ["O", 0.4208, 0.3532, 0.2428], ["O", 0.4412, 0.8264, 0.3199], ["N", 0.599, 0.4004, 0.5381], ["Y", 0.9492, 0.3522, 0.5229], ["Y", 0.5119, 0.7279, 0.4702], ["Y", 0.4762, 0.6965, 0.1993], ["O", 0.6607, 0.7278, 0.8419], ["O", 0.87, 0.6221, 0.3295], ["Y", 0.4617, 0.4668, 0.3763], ["Y", 0.0834, 0.1904, 0.3234], ["O", 0.5728, 0.1343, 0.6668], ["O", 0.9159, 0.8346, 0.917], ["O", 0.1153, 0.8114, 0.4019], ["O", 0.8944, 0.0009, 0.4547], ["N", 0.1074, 0.4046, 0.6359], ["O", 0.1554, 0.2898, 0.9999], ["O", 0.9123, 0.849, 0.1668], ["O", 0.7284, 0.8655, 0.3488], ["O", 0.357, 0.0446, 0.9126], ["Y", 0.4474, 0.0252, 0.5788], ["O", 0.3183, 0.0212, 0.4402], ["Y", 0.001, 0.5182, 0.7235], ["Y", 0.3761, 0.1991, 0.3512], ["O", 0.5652, 0.9057, 0.5125], ["Y", 0.4557, 0.923, 0.0031], ["N", 0.2281, 0.826, 0.1332], ["Y", 0.7223, 0.3868, 0.7122], ["O", 0.1068, 0.0464, 0.9805], ["N", 0.8237, 0.3595, 0.3773], ["O", 0.3344, 0.5806, 0.8361], ["Y", 0.2254, 0.9782, 0.7989], ["O", 0.6281, 0.2782, 0.8476], ["O", 0.3218, 0.1151, 0.6896], ["Y", 0.1862, 0.9083, 0.5325], ["O", 0.6734, 0.6934, 0.5484], ["O", 0.8753, 0.7722, 0.6266], ["O", 0.3923, 0.2701, 0.9696], ["N", 0.8199, 0.1855, 0.9578], ["Y", 0.7245, 0.1166, 0.7935], ["N", 0.3215, 0.345, 0.4736], ["N", 0.4679, 0.0236, 0.1591], ["Y", 0.798, 0.258, 0.2309], ["O", 0.3216, 0.8793, 0.6539], ["N", 0.865, 0.5195, 0.591], ["Y", 0.7572, 0.7306, 0.239], ["O", 0.6533, 0.2844, 0.1228], ["O", 0.3601, 0.4894, 0.0405], ["Y", 0.2643, 0.1413, 0.0476], ["O", 0.7228, 0.074, 0.2304], ["O", 0.8348, 0.4796, 0.8274], ["Y", 0.9695, 0.4849, 0.2493], ["O", 0.0684, 0.1998, 0.5079]]}, "run_times": ["r²SCAN and HSE06 on the channel's crystal in our DFT code (8 atoms): 8 s on 16 vCPUs (Intel Xeon).", "melt, quench and vibrations of the glass with PET-MAD, 6 runs (99 atoms): 997 to 1,136 s each on 4 vCPUs (Intel Xeon).", "r²SCAN relaxation of the glass in our DFT code, 6 runs (99 atoms): 90 to 743 s each on 16 vCPUs (AMD EPYC).", "levels of the glass in our DFT code, once with HSE06 and twice with dielectric-dependent PBE0, 6 runs (99 atoms): 201 to 365 s each on 16 vCPUs (AMD EPYC).", "melt and quench of the insulator on the channel with PET-MAD, 10 runs (273 atoms): 722 to 1,572 s each on 16 vCPUs (AMD EPYC, Intel Xeon).", "r²SCAN relaxation of the stack in our DFT code, 10 runs (369 atoms): 223 to 718 s each on 16 vCPUs (AMD EPYC, Intel Xeon)."]}